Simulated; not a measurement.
{"formula": "Y4CuIn", "space_group": "C2/c", "property": "Bader charges", "method": {"name": "r²SCAN, with Bader's analysis of the density", "program": "our DFT code", "known_error": "In our tests on over 100 crystals, our DFT code's and VASP's mean charges of an element differed by 0.01 e in the median, and by about 0.3 e at most, in perchlorates, where our DFT code's match a calculation with all the electrons."}, "notes": ["Sites are numbered by element in the order of the structure's list, and are given only where an element's atoms differ by 0.05 e or more.", "A Bader charge is not an oxidation state: in a salt it's usually smaller, and in an alloy it also counts how the atoms share the space.", "Our own script averages the atoms' charges, and gives any maximum of the density on a bond between two like atoms of a non-metal or metalloid to those atoms.", "Electrons between the atoms, as in an electride, count as an atom's unless the density has a maximum there."], "caution": "The crystal's structure or ground state is in some doubt; see the notes after the results.", "values": {"mean_charges_e": {"Y": 1.15, "Cu": -2.25, "In": -2.35}, "charges_of_unlike_sites_e": {"Y1": 1.09, "Y2": 1.21}, "mean_basin_volumes_Å3": {"Y": 22.6, "Cu": 30.5, "In": 46.0}}, "structure": {"cell": {"a": 8.758, "b": 12.705, "c": 6.291, "beta": 107.31}, "sites": [["Y", "8f", 0.1095, 0.168, 0.0483], ["Y", "8f", 0.2067, 0.4138, 0.3978], ["Cu", "4e", 0, 0.001, 0.25], ["In", "4e", 0, 0.6242, 0.25]], "relaxed_in": "r²SCAN", "starting_structure": "a calculated one from the Alexandria database"}, "ground_state": {"method": "r²SCAN", "program": "our DFT code", "energy_above_hull_meV_per_atom": 92, "magnetic_order": "ferromagnetic", "kind_of_order_is_decided_in_this_method": false}, "notes_on_the_results": {"notes": ["The remaining notes are on the crystal's structure and ground state.", "The magnetic order is undecided, since a rougher run with opposed spins, which are slight within the atomic spheres, ended near or below parallel spins and wasn't followed up. DFT often gives a metal weak moments that the real one lacks, so this one's may not be real."]}, "run_times": {"this_property": ["Our DFT code, r²SCAN single point with Bader charges (12 atoms, 270 k-points, spin-polarised): 66 s on 16 vCPUs (AMD EPYC)."]}}